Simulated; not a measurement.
{"series": "Permittivity and gap: perovskite ATiO₃ with 4 Na for A and 4 Nb for Ti in 8 formula units, with its cations in a quasi-random order, stress-free", "what_changes": "A", "about": "These values are gathered from the members' own records, and the series may have further members that aren't given here. A pair of members is compared in the methods that have both. The methods disagree on it if two put it in opposite orders, each by more than any stated margin, and it's otherwise too close to tell if one is within that margin. Signs are counted likewise. A percentage is null where the mean size is within the margin. Agreement between methods doesn't show that they're right.", "quantities": [{"quantity": "1000 over the mean static permittivity", "methods_and_checks": [{"for": ["Ba"], "about": "DFT in VASP at 0 K, in small ordered cells, from structures that the learned potential PET-MAD proposed. Each functional has its own relaxations. A ferroelectric cell's permittivity is that of one frozen domain. So a dopant or strain that makes it more polar can lower it here, and yet raise it at room temperature, by bringing the Curie point nearer. No such permittivity has a check against measurements. Of the checks against measurements that bear on such cells, r²SCAN+rVV10 passed 2 and missed 3, as the members' records say. It missed the check of changes with doping and alloying. A doped cell is one arrangement in one shape of cell, either of which can decide the sign of a change."}, {"for": ["Ca"], "about": "DFT in VASP at 0 K, in small ordered cells, from structures that the learned potential PET-MAD proposed. Each functional has its own relaxations. A ferroelectric cell's permittivity is that of one frozen domain. So a dopant or strain that makes it more polar can lower it here, and yet raise it at room temperature, by bringing the Curie point nearer. No such permittivity has a check against measurements. Of the checks against measurements that bear on such cells, r²SCAN+rVV10 passed 2 and missed 3, as the members' records say. It missed the check of changes with doping and alloying. A doped cell is one arrangement in one shape of cell, either of which can decide the sign of a change."}, {"for": ["Sr"], "about": "DFT in VASP at 0 K, in small ordered cells, from structures that the learned potential PET-MAD proposed. Each functional has its own relaxations. A ferroelectric cell's permittivity is that of one frozen domain. So a dopant or strain that makes it more polar can lower it here, and yet raise it at room temperature, by bringing the Curie point nearer. No such permittivity has a check against measurements. Of the checks against measurements that bear on such cells, r²SCAN+rVV10 passed 2 and missed 3, as the members' records say. It missed the check of changes with doping and alloying. A doped cell is one arrangement in one shape of cell, either of which can decide the sign of a change. Undoped SrTiO₃ is slightly ferroelectric here in r²SCAN+rVV10 and PBEsol, but not in the LDA, so a change that undoes this can raise its permittivity. The real crystal isn't polar even when cold, because of its ions' quantum motion, which is left out here."}], "members": [{"member": "Ba", "note": "As the cell repeats, its added Na and Nb atoms form an endless network of sites under 4 Å apart. By formal charges, its ions' shifts give a polarisation in µC/cm² of 24.6 in r²SCAN+rVV10, 23.3 in PBEsol and 21.9 in the LDA. Its own record lists a doubt.", "r²SCAN+rVV10": 12.0, "PBEsol": 11.4, "LDA": 11.4}, {"member": "Ca", "note": "As the cell repeats, its added Na and Nb atoms form an endless network of sites under 4 Å apart. By formal charges, its ions' shifts give a polarisation in µC/cm² of 12 in r²SCAN+rVV10, 13.1 in PBEsol and 9.6 in the LDA. Its own record lists a doubt.", "r²SCAN+rVV10": 8.0, "PBEsol": 7.4, "LDA": 7.4}, {"member": "Sr", "note": "As the cell repeats, its added Na and Nb atoms form an endless network of sites under 4 Å apart. Its own record lists a doubt."}]}, {"quantity": "the permittivity between fields of ±1 MV/cm along the most polarisable axis", "methods_and_checks": ["DFT in VASP at 0 K, in small ordered cells, from structures that the learned potential PET-MAD proposed. Each functional has its own relaxations. Of the checks against measurements that bear on such cells, r²SCAN+rVV10 passed none and missed 1, as the members' records say. A doped cell is one arrangement in one shape of cell, either of which can decide the sign of a change."], "members": [{"member": "Ba", "note": "As the cell repeats, its added Na and Nb atoms form an endless network of sites under 4 Å apart. The field switches it in PBEsol and the LDA. Its own record lists a doubt.", "r²SCAN+rVV10": 116.0, "PBEsol": 231.0, "LDA": 211.0}, {"member": "Ca", "note": "As the cell repeats, its added Na and Nb atoms form an endless network of sites under 4 Å apart. The field switches it in r²SCAN+rVV10 and PBEsol. Its own record lists a doubt.", "r²SCAN+rVV10": 180.0, "PBEsol": 182.0, "LDA": 146.0}, {"member": "Sr", "note": "As the cell repeats, its added Na and Nb atoms form an endless network of sites under 4 Å apart. Its own record lists a doubt."}]}, {"quantity": "the gap, in eV", "methods_and_checks": ["DFT in VASP at 0 K, in small ordered cells, from structures that the learned potential PET-MAD proposed. Each functional has its own relaxations, but for the hybrids and any G₀W₀, which are on the r²SCAN+rVV10 structures. Of the checks against measurements that bear on such cells, HSE06 passed 1 and missed none, as the members' records say. A doped cell is one arrangement in one shape of cell, either of which can decide the sign of a change."], "members": [{"member": "Ba", "note": "As the cell repeats, its added Na and Nb atoms form an endless network of sites under 4 Å apart. Its own record lists a doubt.", "r²SCAN+rVV10": 2.19, "PBEsol": 1.77, "LDA": 1.71, "HSE06": 3.18, "dielectric-dependent hybrid": 3.3}, {"member": "Ca", "note": "As the cell repeats, its added Na and Nb atoms form an endless network of sites under 4 Å apart. Its own record lists a doubt.", "r²SCAN+rVV10": 2.7, "PBEsol": 2.28, "LDA": 2.27, "HSE06": 3.74, "dielectric-dependent hybrid": 3.79}, {"member": "Sr", "note": "As the cell repeats, its added Na and Nb atoms form an endless network of sites under 4 Å apart. Its own record lists a doubt.", "r²SCAN+rVV10": 2.32, "PBEsol": 1.93, "LDA": 1.89, "HSE06": 3.33, "dielectric-dependent hybrid": 3.43}], "agreement": {"margin": 0.02, "all methods": {"on_each_member's_sign": {"agree": 3, "disagree": 0}, "on_each_pair's_order": {"agree": 3, "disagree": 0}}, "PBEsol against r²SCAN+rVV10": {"on_each_member's_sign": {"agree": 3, "disagree": 0}, "on_each_pair's_order": {"agree": 3, "disagree": 0}, "mean_difference": -0.41, "mean_absolute_difference_as_percent_of_the_mean_size": 17.1, "mean_absolute_difference_in_changes_between_members_as_percent_of_their_mean_size": 5.9}, "LDA against r²SCAN+rVV10": {"on_each_member's_sign": {"agree": 3, "disagree": 0}, "on_each_pair's_order": {"agree": 3, "disagree": 0}, "mean_difference": -0.447, "mean_absolute_difference_as_percent_of_the_mean_size": 18.6, "mean_absolute_difference_in_changes_between_members_as_percent_of_their_mean_size": 9.8}, "HSE06 against r²SCAN+rVV10": {"on_each_member's_sign": {"agree": 3, "disagree": 0}, "on_each_pair's_order": {"agree": 3, "disagree": 0}, "mean_difference": 1.01, "mean_absolute_difference_as_percent_of_the_mean_size": 42.2, "mean_absolute_difference_in_changes_between_members_as_percent_of_their_mean_size": 9.8}, "dielectric-dependent hybrid against r²SCAN+rVV10": {"on_each_member's_sign": {"agree": 3, "disagree": 0}, "on_each_pair's_order": {"agree": 3, "disagree": 0}, "mean_difference": 1.1, "mean_absolute_difference_as_percent_of_the_mean_size": 45.9, "mean_absolute_difference_in_changes_between_members_as_percent_of_their_mean_size": 3.9}}}]}